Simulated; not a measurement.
{"formula": "Ba2AuInO4", "space_group": "P4/mmm", "property": "refractive index and optical absorption", "method": {"name": "r²SCAN by independent particles, moved to HSE06's gap, without excitons, local fields, phonons or spin–orbit coupling", "program": "dft", "known_error": "In our tests on 54 crystals with direct gaps over 1.2 eV, it missed the refractive index measured below the gap by 3% on average, while Abbe numbers were about a quarter too high, and absorption near the edge was often only half the measured."}, "notes": ["If p, d or f levels of Au form a band edge, spin–orbit coupling mixes them, which can brighten a weak or forbidden transition, though not one that parity forbids, and can shrink the spread between polarisations.", "The onsets share the error of HSE06's gap. In our tests on 31 oxides and halides of Zn, Cd, Ga, In, Ge, Sn or Sb, HSE06's gap was nearly always narrower than the measured one, by 0.55 eV on average.", "The remaining notes are on the crystal's structure and ground state.", "The gap of an oxide of Zn, Cd, In or tetravalent Sn in r²SCAN is often half the real one."], "caution": "Some of these results are doubtful; see the notes after them.", "structure": {"cell": {"a": 4.158, "c": 8.535}, "sites": [["Ba", "2g", 0, 0, 0.2753], ["Au", "1c", 0.5, 0.5, 0], ["In", "1d", 0.5, 0.5, 0.5], ["O", "2e", 0, 0.5, 0.5], ["O", "2h", 0.5, 0.5, 0.2343]], "relaxed_in": "r²SCAN", "starting_structure": "a calculated one, made by putting other elements into a structure from the Materials Project or the Crystallography Open Database and relaxing it with the learned potential PET-OMat"}, "values": {"refractive_index_at_long_wavelengths": 2.07, "electronic_permittivity": 4.28, "refractive_index_at_589_nm": 2.14, "refractive_index_at_589_nm_by_polarisation": {"across c": 2.1, "along c": 2.22}, "birefringence_at_long_wavelengths": 0.107, "birefringence_at_589_nm": 0.129, "abbe_number": 20, "onset_of_direct_absorption_at_1_per_μm_eV": 3.37, "onset_above_band_gap_eV": 0.6, "onset_of_direct_absorption_at_10_per_μm_eV": 4.57, "direct_absorption_at_589_nm_per_μm": 0, "efficiency_of_an_ideal_solar_cell_0.5_μm_thick_by_direct_absorption_percent": 1.5}, "ground_state": {"method": "r²SCAN", "program": "dft", "energy_above_hull_meV_per_atom": 0, "magnetic_order": "none"}, "notes_on_the_results": {"notes": ["Every transition is moved up by 0.91 eV, which makes the least direct gap 3.21 eV, as in HSE06. The band gap in HSE06 is 2.77 eV, and without phonons nothing is absorbed between the two.", "The transition across r²SCAN's least direct gap, at Γ, is forbidden or nearly so: its Kane energy 2|p|²/m is under 0.01 eV. The first transition at that point whose mean Kane energy is 1 eV or more lies 0.97 eV higher.", "Some polarisation reaches 1 per μm at 3.29 eV, and at 3.73 eV all of them do, a spread of 0.44 eV. By axis, it is first reached at 3.73 eV across c and 3.29 eV along c.", "Up to 10 eV, the mean ε₂, smoothed, has peaks of 5.5 at 5.3 eV and 4.1 at 7.1 eV.", "Sunlight (AM1.5G) offers 3.4 mA/cm² above the band gap of 2.77 eV, of which a film 500 nm thick on a mirror, with no reflection at its front, absorbs 0.7 by direct transitions. With only the radiative loss of a perfect absorber with that gap, a film's efficiency would be 1.5%. With so indirect a gap a real film also absorbs with a phonon's help, as silicon does, and could be far more efficient.", "Spin–orbit coupling, which is left out, narrows the least direct gap by 0.10 eV, and may move the onsets by as much."]}, "run_times": {"this_property": ["HSE06 single point with band energies (8 atoms, 64 k-points, bands at 1 k-point): 24 s on 16 vCPUs (Intel Xeon).", "r²SCAN single point with independent-particle optics, 2 runs (8 atoms, 128 k-points): 9 s (1 k-point for the optics, 24 empty bands) and 2.1 min (40 empty bands) on 4 vCPUs (AMD EPYC).", "Together these used 16 vCPU-minutes."]}}